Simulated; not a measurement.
{"formula": "Sr2NiZn6Ga", "space_group": "R-3m", "property": "Bader charges", "method": {"name": "r²SCAN, with Bader's analysis of the density", "program": "our DFT code", "known_error": "In our tests on over 100 crystals, our DFT code's and VASP's mean charges of an element differed by 0.01 e in the median, and by about 0.3 e at most, in perchlorates, where our DFT code's match a calculation with all the electrons."}, "notes": ["A Bader charge is not an oxidation state: in a salt it's usually smaller, and in an alloy it also counts how the atoms share the space.", "Our own script averages the atoms' charges, and gives any maximum of the density on a bond between two like atoms of a non-metal or metalloid to those atoms.", "Electrons between the atoms, as in an electride, count as an atom's unless the density has a maximum there."], "values": {"mean_charges_e": {"Sr": 1.36, "Ni": -0.65, "Zn": -0.25, "Ga": -0.6}, "mean_basin_volumes_Å3": {"Sr": 21.2, "Ni": 17.1, "Zn": 19.6, "Ga": 24.4}}, "structure": {"cell": {"a": 6.433, "c": 16.876}, "sites": [["Sr", "6c", 0, 0, 0.2032], ["Ni", "3a", 0, 0, 0], ["Zn", "18h", 0.1364, 0.8636, 0.6215], ["Ga", "3b", 0, 0, 0.5]], "relaxed_in": "r²SCAN", "starting_structure": "a calculated one from the Alexandria database"}, "ground_state": {"method": "r²SCAN", "program": "our DFT code", "energy_above_hull_meV_per_atom": 67, "magnetic_order": "none"}, "run_times": {"this_property": ["Our DFT code, r²SCAN single point with Bader charges (10 atoms, 448 k-points): 31 s on 4 vCPUs (AMD EPYC)."]}}